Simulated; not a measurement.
{"formula": "CrMn2CoN", "space_group": "P4/mmm", "property": "electric field gradients and quadrupole couplings", "method": {"name": "r²SCAN", "program": "dft", "known_error": "These runs use the DFT code's usual PAW data, as the ground state did."}, "notes": ["The gradients are for atoms at rest. Vzz is the tensor's principal value of largest size. A coupling is the size of eQVzz/h, for the isotope's tabulated quadrupole moment Q (Stone, IAEA, INDC(NDS)-0833, 2021).", "The gradients are those of the magnetic state, whose order, uneven filling of the orbitals or slight distortion can give a site a gradient or an asymmetry that the structure's symmetry forbids. Where it makes a site's atoms differ, the largest is given. An NQR line leaves out the hyperfine field of that order, which would split it.", "The remaining notes are on the crystal's structure and ground state.", "r²SCAN can give a metal moments that are too large, or that the real one lacks, and can choose the wrong order.", "r²SCAN's large moments on Mn made several metals' volumes over 5% too large in our tests."], "caution": "Some of these results are doubtful; see the notes after them.", "values": {"sites": {"Cr": {"Vzz_1e21_V_per_m2": -9.07, "asymmetry": 0.0, "isotope": "53Cr", "quadrupole_coupling_size_MHz": 32.9, "highest_NQR_line_MHz": 16.4}, "Mn": {"Vzz_1e21_V_per_m2": -6.58, "asymmetry": 0.11, "isotope": "55Mn", "quadrupole_coupling_size_MHz": 52.5, "highest_NQR_line_MHz": 15.7}, "Co": {"Vzz_1e21_V_per_m2": -3.36, "asymmetry": 0.0, "Vzz_axis": "along c", "isotope": "59Co", "quadrupole_coupling_size_MHz": 34.2, "highest_NQR_line_MHz": 7.32}, "N": {"Vzz_1e21_V_per_m2": -1.84, "asymmetry": 0.0, "isotope": "14N", "quadrupole_coupling_size_MHz": 0.909, "highest_NQR_line_MHz": 0.681}}}, "structure": {"cell": {"a": 3.951, "c": 3.882}, "sites": [["Cr", "1a", 0, 0, 0], ["Mn", "2e", 0, 0.5, 0.5], ["Co", "1c", 0.5, 0.5, 0], ["N", "1b", 0, 0, 0.5]], "relaxed_in": "r²SCAN", "starting_structure": "a calculated one from the Alexandria database"}, "ground_state": {"method": "r²SCAN", "program": "dft", "energy_above_hull_meV_per_atom": 223, "magnetic_order": "ferrimagnetic"}, "notes_on_the_results": {"notes": ["At Cr, Mn and N, a coarser mesh of k-points may change the gradient by up to a quarter, or by 0.04 × 10²¹ V/m² where it is small."]}, "run_times": {"this_property": ["r²SCAN single point with electric field gradients (5 atoms, 6,300 k-points, spin-polarised): 93 s on 4 vCPUs (Intel Xeon).", "r²SCAN single point with electric field gradients on a coarser k-mesh as a check (5 atoms, 3,042 k-points, spin-polarised): 2.5 min on 4 vCPUs (Intel Xeon).", "Together these used 16 vCPU-minutes."]}}